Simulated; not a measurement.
{"formula": "Li2Se", "space_group": "Fm-3m", "property": "relaxed structure and ground state", "method": {"name": "PBEsol", "program": "VASP 6.6.1", "in_general": "The crystal is relaxed with density functional theory in VASP, a plane-wave PAW code, using PBEsol, a GGA functional, with spin. DFT starts from a learned potential's guess (PET-MAD or PET-OMat) where that lies near the starting structure, and from the starting structure too where the guess goes far. A few collinear magnetic orders are tried wherever a moment survives, and the relaxation keeps the starting symmetry unless such an order lowers it. All this is at 0 K, for perfectly ordered crystals, without zero-point energy, spin–orbit coupling, a Hubbard U or long-range dispersion forces. VASP gives the energies, forces and stresses, and our own optimiser moves the atoms and the cell, with the stress corrected for the finite cutoff."}, "values": {"volume_Å3_per_atom": 17.51, "density_g_per_cm3": 2.94, "formation_energy_eV_per_atom": -1.256, "band_gap_eV": 2.81, "least_direct_gap_eV": 3.35, "magnetic_order": "none"}, "structure": {"cell": {"a": 5.945}, "sites": [["Li", "8c", 0.25, 0.25, 0.25], ["Se", "4a", 0, 0, 0]], "relaxed_in": "PBEsol", "starting_structure": "a measured one from the Crystallography Open Database", "before_relaxation": {"space_group": "Fm-3m", "cell": {"a": 6.005}, "sites": [["Li", "8c", 0.25, 0.25, 0.25], ["Se", "4a", 0, 0, 0]]}}, "measured": ["Measured at an unlisted temperature: a = 6.005 Å (Zintl et al., Zeitschrift für Elektrochemie und angewandte physikalische Chemie 40, 588, 1934; COD 1011373). Cells that old were often given in kX units, and so may be 0.2% too short. The relaxed volume is 3.0% smaller."], "notes_on_the_results": {"notes": ["Relaxed Li₂Se: space group Fm-3m, 3 atoms in the primitive cell, 17.51 Å³ per atom, 2.94 g/cm³", "Neighbours: Li has 4 Se at 2.57 Å [LiSe₄ tetrahedron]. Se has 8 Li at 2.57 Å [SeLi₈ cube]. The shortest Li–Li distance is 2.97 Å.", "Formation energy: −1.256 eV per atom, from bcc Li (space group Im-3m) and trigonal Se (space group P3_121).", "Magnetism: no moments survive from a start with parallel spins.", "Band gap (PBEsol): 2.81 eV, indirect, from Γ to X. The least direct gap is 3.35 eV, at Γ."]}, "run_times": {"this_calculation": ["VASP, PBEsol single point, 2 runs (3 atoms): 7 s (5×5×5 k-mesh, spin-polarised, light settings) and 7 s (7×7×7 k-mesh) on 16 vCPUs (AMD EPYC).", "The learned potential PET-OMat, finite-difference Hessian to precondition DFT's relaxation (3 atoms): 13 s on 4 vCPUs (AMD EPYC).", "VASP, PBEsol relaxation (3 atoms, 5×5×5 k-mesh, 2 steps): 8 s on 16 vCPUs (AMD EPYC).", "VASP, PBEsol single point with band energies (3 atoms, 6×6×6 k-mesh, bands at 52 k-points): 8 s on 16 vCPUs (AMD EPYC).", "Together these used 8.9 vCPU-minutes."]}}